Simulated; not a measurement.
{"formula": "Ba3Al", "space_group": "Pnma", "property": "plasma frequency and Fermi velocity", "method": {"name": "r²SCAN", "program": "The DFT code and BoltzTraP2 26.3.1", "known_error": "In our tests on 28 metals, its plasma frequencies missed the measured ones by 13% in the median and were mostly too high, most of all in the magnets Fe and FeSn, at 1.7 and 2.6 times the measured."}, "notes": ["BoltzTraP2 interpolated the bands from 864 irreducible k-points. The sums over the Fermi surface are at 300 K, without spin–orbit coupling. The plasma frequency is Drude's, unscreened. All electrons are taken to have one mean free path λ, which isn't calculated. Correlations that make electrons heavier are left out.", "These are the figures of the magnetic order that is given, and can change much with that order."], "caution": "The crystal's structure or ground state is in some doubt; see the notes after the results.", "values": {"plasma_frequency_eV": 0.66, "rms_fermi_velocity_1e5_m_per_s": 1.63, "resistivity_times_mean_free_path_1e-16_ohm_m2": 193, "lowest_plasma_frequency_eV": 0.6, "highest_plasma_frequency_eV": 0.76, "resistivity_times_mean_free_path_along_best_axis_1e-16_ohm_m2": 155, "resistivity_times_mean_free_path_along_worst_axis_1e-16_ohm_m2": 230, "spin_polarisation_of_current_percent": -89}, "structure": {"cell": {"a": 8.956, "b": 11.66, "c": 7.856}, "sites": [["Ba", "4c", 0.0316, 0.25, 0.1252], ["Ba", "8d", 0.1718, 0.0645, 0.6778], ["Al", "4c", 0.3914, 0.25, 0.9531]], "relaxed_in": "r²SCAN", "starting_structure": "a calculated one from the Alexandria database"}, "ground_state": {"method": "r²SCAN", "program": "dft", "energy_above_hull_meV_per_atom": 50, "magnetic_order": "ferromagnetic"}, "notes_on_the_results": {"notes": ["The plasma frequency is 0.76 eV along c, 0.61 along b and 0.60 along a, with a root mean square of 0.66.", "The resistivity times λ is 155 × 10⁻¹⁶ Ω m² along c, 211 along a and 230 along b, with a harmonic mean of 193.", "The mean plasma frequency is 0.15 eV for the majority spin and 0.64 eV for the minority spin, which add in squares. In these sums the two spins have 0.01 and 0.31 states per eV and atom, with root-mean-square velocities of 1.78 and 1.62 × 10⁵ m/s. With one relaxation time, the current's spin polarisation is 89%, in favour of the minority spin.", "The remaining notes are on the crystal's structure and ground state.", "DFT often gives a metal weak moments that the real one lacks, so this one's may not be real."]}, "run_times": {"this_property": ["r²SCAN single point with band energies, 10 runs (16 atoms, 120 k-points, spin-polarised): from 57 s (bands at 54 k-points) to 3.5 min (bands at 320 k-points) on 16 vCPUs, summing to 22 min.", "BoltzTraP2, band interpolation and Boltzmann transport, 5 runs (16 atoms, 24 bands): from 3 s (135 irreducible k-points) to 7 s (864 irreducible k-points) on 4 vCPUs (AMD EPYC), summing to 24 s.", "Together these used 5.8 vCPU-hours."]}}